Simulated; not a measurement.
{"formula": "CaTm2S4", "space_group": "Pnma", "property": "orbital make-up of the electronic states", "method": {"name": "r²SCAN, with Löwdin's projections of the states", "program": "our DFT code", "known_error": "In our tests on 61 crystals, our DFT code and VASP agreed within 0.05 eV on a centre and 1 point on a share nine times in ten, but another choice of orbitals often changes a share by 10 to 60% of itself, and typically moves a centre by 0.1 eV, or by 0.3 for an early metal's d and 0.7 for a metal's p."}, "notes": ["Our DFT code projects the states on free atoms' orbitals, made orthogonal by Löwdin's method, and our own script averages over energy, so counts and shares are approximate.", "A shell's centre is the mean energy of the middle 80% of its filled states, over all its element's atoms, and its marks are the means around their 10% and 90% points. Its count includes its share of the bonds, so a formally empty shell has one too.", "Energies are from the valence-band top, and states are counted down to −17 eV. A shell may have gaps between its marks, so its centre is a mean and needn't be a level. Weight in a distant band can pull a mark far out, and the centre too.", "The shares of the highest filled and the lowest empty state are means over any states that are degenerate with them. Those within 0.3 eV can differ, since a flatter band nearby can outweigh that state.", "The rest of the states lies in shells that aren't named, such as most elements' outer s, or in no orbital, as between the atoms. Most metals' empty p shells aren't projected on, so their neighbours' counts and shares take in part of that weight.", "The empty d shell of Ca is projected on for the shares, and not for the counts.", "The d shells of Ca and Tm are wide enough to take in part of the neighbours' states, so their weight in the filled states can be too high.", "The remaining notes are on the crystal's structure and ground state.", "Tm is calculated as trivalent, with its 4f electrons held in the core, so their moment and levels are left out. Its PAW file is pslibrary's, regenerated with an added f projector that was set by agreement with VASP.", "Tm's empty 4f level may really lie below the conduction band, and narrow the gap.", "The gap in r²SCAN is typically 20 to 30% too narrow, by our tests."], "structure": {"cell": {"a": 12.822, "b": 3.846, "c": 12.989}, "sites": [["Ca", "4c", 0.1308, 0.25, 0.0833], ["Tm", "4c", 0.3528, 0.25, 0.2977], ["Tm", "4c", 0.393, 0.25, 0.9172], ["S", "4c", 0.0308, 0.25, 0.8815], ["S", "4c", 0.242, 0.25, 0.4737], ["S", "4c", 0.2827, 0.25, 0.7384], ["S", "4c", 0.4662, 0.25, 0.118]], "relaxed_in": "r²SCAN", "starting_structure": "a calculated one from the Materials Project"}, "values": {"filled_shells": {"Tm 5d": {"electrons_per_atom": 1.8, "centre_eV": null, "lower_mark_eV": null, "upper_mark_eV": -1.3}, "S 3p": {"electrons_per_atom": 4.9, "centre_eV": -1.98, "lower_mark_eV": -3.4, "upper_mark_eV": -0.7}}, "shares_within_0.3_eV_of_the_valence_band_top_percent": {"S 3p": 93, "Tm 5d": 3, "Ca 3d": 2, "the rest": 2}, "shares_within_0.3_eV_of_the_conduction_band_bottom_percent": {"Tm 5d": 59, "Ca 3d": 27, "S 3p": 6, "the rest": 8}, "shares_of_the_highest_filled_state_percent": {"S 3p": 96, "Ca 3d": 2, "Tm 5d": 1, "the rest": 2}, "shares_of_the_lowest_empty_state_percent": {"Tm 5d": 59, "Ca 3d": 29, "S 3p": 4, "the rest": 8}}, "ground_state": {"method": "r²SCAN", "program": "our DFT code", "energy_above_hull_meV_per_atom": 0, "magnetic_order_without_4f_moments": "none"}, "notes_on_the_results": {"notes": ["Part of Tm 5d lies far down, among the s bands, which pull its lower mark down to −11.7 eV, and can pull its centre too, which comes out at −3.60 eV, so neither is given as a value."]}, "run_times": {"this_property": ["Our DFT code, r²SCAN single point with density of states, 2 runs (28 atoms, 63 k-points, 375-point k-mesh for the density of states): 63 to 68 s each on 16 vCPUs (AMD EPYC).", "Of these, the runs added for the analysis of the shells (methods run: r²SCAN) used 17 vCPU-minutes.", "Of these, the runs added for the analysis of the band edges (methods run: r²SCAN) used 18 vCPU-minutes.", "A calculation may also rest on runs that weren't added for it."]}}